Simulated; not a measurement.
{"formula": "Mg3Pt4Ge4", "space_group": "Immm", "property": "Bader charges", "method": {"name": "r²SCAN, with Bader's analysis of the density", "program": "our DFT code", "known_error": "In our tests on over 100 crystals, our DFT code's and VASP's mean charges of an element differed by 0.01 e in the median, and by about 0.3 e at most, in perchlorates, where our DFT code's match a calculation with all the electrons."}, "notes": ["Sites are numbered by element in the order of the structure's list, and are given only where an element's atoms differ by 0.05 e or more.", "A Bader charge is not an oxidation state: in a salt it's usually smaller, and in an alloy it also counts how the atoms share the space.", "Our own script averages the atoms' charges, and gives any maximum of the density on a bond between two like atoms of a non-metal or metalloid to those atoms.", "Electrons between the atoms, as in an electride, count as an atom's unless the density has a maximum there.", "The values leave out spin–orbit coupling."], "structure": {"cell": {"a": 3.666, "b": 7.649, "c": 13.576}, "sites": [["Mg", "2a", 0, 0, 0], ["Mg", "4j", 0.5, 0, 0.392], ["Pt", "4h", 0, 0.2051, 0.5], ["Pt", "4i", 0, 0, 0.2258], ["Ge", "8l", 0, 0.2933, 0.328]], "relaxed_in": "r²SCAN", "starting_structure": "a calculated one from the Alexandria database"}, "values": {"mean_charges_e": {"Mg": 1.63, "Pt": -1.55, "Ge": 0.32}, "charges_of_unlike_sites_e": {"Pt1": -1.74, "Pt2": -1.36}, "mean_basin_volumes_Å3": {"Mg": 6.2, "Pt": 26.9, "Ge": 16.0}}, "ground_state": {"method": "r²SCAN", "program": "our DFT code", "energy_above_hull_meV_per_atom": 67, "magnetic_order": "none"}, "run_times": {"this_property": ["Our DFT code, r²SCAN single point with Bader charges (11 atoms, 540 k-points): 15 s on 16 vCPUs (AMD EPYC)."]}}